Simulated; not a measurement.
{"formula": "BaLaAu", "space_group": "I4mm", "property": "Bader charges", "method": {"name": "r²SCAN, with Bader's analysis of the density", "program": "our DFT code", "known_error": "In our tests on over 100 crystals, our DFT code's and VASP's mean charges of an element differed by 0.01 e in the median, and by about 0.3 e at most, in perchlorates, where our DFT code's match a calculation with all the electrons."}, "notes": ["A Bader charge is not an oxidation state: in a salt it's usually smaller, and in an alloy it also counts how the atoms share the space.", "Our own script averages the atoms' charges, and gives any maximum of the density on a bond between two like atoms of a non-metal or metalloid to those atoms.", "Electrons between the atoms, as in an electride, count as an atom's unless the density has a maximum there.", "The values leave out spin–orbit coupling."], "structure": {"cell": {"a": 3.934, "c": 14.376}, "sites": [["Ba", "2a", 0, 0, 0], ["La", "2a", 0, 0, 0.2527], ["Au", "2a", 0, 0, 0.6546]], "relaxed_in": "r²SCAN", "starting_structure": "a calculated one from the Alexandria database"}, "values": {"mean_charges_e": {"Ba": 0.93, "La": 0.84, "Au": -1.77}, "mean_basin_volumes_Å3": {"Ba": 34.8, "La": 37.9, "Au": 38.5}}, "ground_state": {"method": "r²SCAN", "program": "our DFT code", "energy_above_hull_meV_per_atom": 88, "magnetic_order": "none"}, "run_times": {"this_property": ["Our DFT code, r²SCAN single point with Bader charges (3 atoms, 1,944 k-points): 44 s on 4 vCPUs (Intel Xeon)."]}}